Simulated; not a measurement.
{"title": "On β-ZrF₄(100) with one added ZrF₄ unit, one Zr atom takes 2 Me₂amd in exchange for the surface's halide", "sort": "ligand exchange", "process": "A model of a step in thermal atomic layer etching. Materials and reagents are varied systematically, so this pair needn't be a known or workable etch.", "surface": "β-ZrF₄(100) with one added ZrF₄ unit. The reacting atom is the added Zr. As prepared it has 6 F as neighbours, of which 2 F are terminal. But the starting surface here is a rebuilt form that a search found, 0.06 eV below the prepared one in r²SCAN+rVV10, in which the Zr atom has 6 F as neighbours.", "notation": "Each energy is that of its equation's right side less the left, so it's negative where energy is released. What isn't in square brackets is a gas. Me₂amd is N,N'-dimethylacetamidinate.", "series": [{"series": "On fluorides and fluorinated surfaces, a metal atom takes 2 Me₂amd in exchange for the surface's halide", "what_changes": "the surface", "here": "β-ZrF₄(100) with one added ZrF₄ unit"}, {"series": "On surfaces of ZrF₄, a metal atom takes 2 Me₂amd in exchange for the surface's halide", "what_changes": "the face or the site", "here": "β-ZrF₄(100) with one added ZrF₄ unit"}, {"series": "On β-ZrF₄(100) with one added ZrF₄ unit, one Zr atom takes 2 of an anionic ligand in exchange for the surface's halide", "what_changes": "the ligand", "here": "Me₂amd"}, {"series": "On β-ZrF₄(100) with one added ZrF₄ unit, one Zr atom takes one Me₂amd after another", "what_changes": "their number", "here": 2}], "method": {"slab": "The slab was cut from the crystal, at r²SCAN+rVV10's lattice, as a stoichiometric and nonpolar one whose ending the learned potential PET-MAD chose. Both its sides were relaxed in r²SCAN+rVV10 before its lowest atoms were held. One formula unit was then put on top, in the lowest place that the potential found, as a model of a rough surface. A search with that potential then led to a lower form of its top, which DFT confirmed and relaxed. For this record DFT relaxed all but the 54 held atoms of the slab's 165 (Zr₃₃F₁₃₂), in a periodic cell of 12.59 by 12.59 Å at 75° (1.54 nm²) that is 35 Å high.", "dft": "Plane-wave PAW DFT in our DFT code, with a cutoff of 570 eV (around which the plane waves fade out), the Γ point alone, Gaussian smearing of 0.02 eV and a dipole correction. Each gas is one molecule in a box, at the same cutoff. Structures were converged on r²SCAN+rVV10's own forces, to 0.03 eV/Å unless a doubt says otherwise, by our optimiser, in which a learned potential only chooses the next point. Each energy is then a single point with a search for lower electronic states, magnetic ones included. The values in HSE06-D3(BJ), rev-vdW-DF2, RPBE and ωB97M-V are such single points on r²SCAN+rVV10's structures, and not those methods' own minima or saddles. RPBE has no dispersion term, so can put a state that dispersion binds, as it does a large adsorbed molecule, far too high.", "search": "Each changed surface was searched with the potential PET-MAD-S 1.6, learned from r²SCAN without spin, with D3(BJ) added, in 144 to 480 relaxations from random starts, short hot dynamics, ligands placed anew and hops of anions. Only forms in which every ligand is whole and bonded to the reacting atom, and no other metal atom has moved by over 1.6 Å, were counted. Those counts include a deeper search, from new starts and with more moves of anions, for the surface with 2 Me₂amd on its Zr atom and 2 F fewer and the surface without its Zr atom and 4 F. For the surface with 2 Me₂amd on its Zr atom and 2 F fewer, DFT also relaxed a form that was found from another start, or on the matching slab of Hf. The vacancy was also searched without the limit on moves, which gained 0.1 eV at most. More starts were then made from these states' forms and their relatives' (with other ligands, or more or fewer, on this slab or a like one), and most were first relaxed and ranked with a second learned potential. Such a start led DFT to the given form of [the starting surface] and [the surface with 2 Me₂amd on its Zr atom and 2 F fewer]. This record's counts and times leave out that ranking, and the starts that weren't kept. Molecules' shapes and spins were searched with the learned potential OrbMol-v2. DFT relaxed the lowest one or few of each, and its own lowest is given. A lower form may exist.", "crystal": "The bulk crystal is ZrF₄ in the space group C2/c, relaxed in r²SCAN+rVV10, with a 3×3×4 mesh of k-points."}, "known_errors": ["This sort missed our check against the temperatures at which chlorosilanes and TiCl₄ begin to etch fluoride powders, which tests only an order. Over 17 cases, the energy of an atom's whole removal from one flat face in r²SCAN+rVV10 put 28 of 38 like pairs (74%) in the measured order, where the mark was 75% and chance gives 50%. Those cases rest on seven slabs, and no other ligand or sort of surface was tested.", "A search with twice the effort and another seed led DFT to a form of one of the changed surfaces over 0.1 eV lower in 11 of 46 repeated cases (by up to 1.33 eV). Those repeats were made without any deeper search. On halides, slabs with 1.5 to 2.1 times the atoms changed 12 cases' energies by 0.076 eV on average (2.1% of their mean size), and by at most 0.22. VASP, on the same structures and where it found the same total moments, changed 26 cases' energies by 0.035 eV on average (1.3% of their mean size), and by at most 0.18. A finer k-mesh changed 24 cases' energies by 0.007 eV on average (0.2% of their mean size), and by at most 0.08.", "With two or more ligands on the atom, one search alone can miss a far lower form. ", "Molecules and crystals passed our check of the changes between like cases, against measured or tabulated enthalpies, which include the vibrations that these energies lack. r²SCAN+rVV10's mean errors, with their shares of the enthalpies' mean size, were 0.17 eV (5%) for 19 sublimations of halides, 0.10 eV (9%) for 13 gaseous dimers and adducts, 0.31 eV (33%) for 9 gas reactions that each exchange two to four F for Cl (half of it from InF₃ alone) and 0.33 eV (35%) for 4 reactions that form gaseous acetylacetonates. In the first two groups its values mostly lie above the enthalpies. On r²SCAN+rVV10's structures the four shares were 4, 8, 50 and 52% in HSE06-D3(BJ); 11, 10, 39 and 46% in rev-vdW-DF2; 43, 42, 41 and 53% in RPBE; 4, 5, 35 and 24% in ωB97M-V.", "Energies are electronic ones, extrapolated to no smearing, with no zero-point, thermal or entropy terms and no spin–orbit coupling. They hold for this slab and coverage, and the slab's size wasn't varied for this case.", "These are differences between minima. No barrier was calculated, nor any decomposition of the ligands, and each gas is the one written molecule, though some would condense or form larger ones."], "values": [{"quantity": "energy to take up the last ligand from its acid", "definition": "[the surface with 1 Me₂amd on its Zr atom and 1 F fewer] + H(Me₂amd) → [the surface with 2 Me₂amd on its Zr atom and 2 F fewer] + HF", "eV": {"r²SCAN+rVV10": -0.12, "HSE06-D3(BJ)": -0.29, "rev-vdW-DF2": -0.13, "RPBE": 0.68, "ωB97M-V": -0.19}, "agreement": "The 4 methods with dispersion agree on the sign, and span 0.17 eV, or 142% of r²SCAN+rVV10's value. RPBE, without dispersion, has the opposite sign to r²SCAN+rVV10."}, {"quantity": "energy for the atom to leave with its ligands", "definition": "[the surface with 2 Me₂amd on its Zr atom and 2 F fewer] → [the surface without its Zr atom and 4 F] + ZrF₂(Me₂amd)₂", "eV": {"r²SCAN+rVV10": 3.46, "HSE06-D3(BJ)": 3.18, "rev-vdW-DF2": 2.73, "RPBE": 0.17, "ωB97M-V": 3.48}, "agreement": "The 4 methods with dispersion agree on the sign, and span 0.75 eV, or 22% of r²SCAN+rVV10's value. RPBE, without dispersion, has the same sign as r²SCAN+rVV10."}, {"quantity": "energy for the atom to leave as its plain halide", "definition": "[the starting surface] → [the surface without its Zr atom and 4 F] + ZrF₄", "eV": {"r²SCAN+rVV10": 2.1, "HSE06-D3(BJ)": 1.54, "rev-vdW-DF2": 1.21, "RPBE": -0.87, "ωB97M-V": 2.12}, "agreement": "The 4 methods with dispersion agree on the sign, and span 0.91 eV, or 43% of r²SCAN+rVV10's value. RPBE, without dispersion, has the opposite sign to r²SCAN+rVV10."}, {"quantity": "energy of the whole removal from this site", "definition": "[the starting surface] + 2 H(Me₂amd) → [the surface without its Zr atom and 4 F] + ZrF₂(Me₂amd)₂ + 2 HF", "eV": {"r²SCAN+rVV10": 2.93, "HSE06-D3(BJ)": 2.24, "rev-vdW-DF2": 2.09, "RPBE": 0.54, "ωB97M-V": 2.85}, "agreement": "The 4 methods with dispersion agree on the sign, and span 0.84 eV, or 29% of r²SCAN+rVV10's value. RPBE, without dispersion, has the same sign as r²SCAN+rVV10."}, {"quantity": "energy of the whole removal from the bulk crystal", "definition": "[one Zr atom's share of the bulk crystal] + 2 H(Me₂amd) → ZrF₂(Me₂amd)₂ + 2 HF", "eV": {"r²SCAN+rVV10": 3.42, "HSE06-D3(BJ)": 2.99, "rev-vdW-DF2": 2.77, "RPBE": 1.79, "ωB97M-V": 3.36}, "agreement": "The 4 methods with dispersion agree on the sign, and span 0.65 eV, or 19% of r²SCAN+rVV10's value. RPBE, without dispersion, has the same sign as r²SCAN+rVV10."}], "notes": ["HSE06-D3(BJ), rev-vdW-DF2 and above all RPBE put the prepared surface below the rebuilt one, which shifts their values wherever only one side is rebuilt.", "With 2 Me₂amd, the Zr atom has moved 2.1 Å from its place in the rebuilt surface, and is already partly removed."], "states": {"about": "All of these are r²SCAN+rVV10's, unless a key names another method. An atom's number is its place in the cell, and a bonded neighbour is any atom within about 1.3 times the sum of the covalent radii. A slab's gap and edges are those of the whole thin slab at its k-points, surface states and underside included, so they aren't the material's own. Where a molecule has no bound empty level, its LUMO is a state of its box. The dipole is the whole cell's, and is positive where its positive end is on top. Numbers differ from state to state. Positions are those of the reacting atom, its ligands and their bonded neighbours, or of the atoms around a vacancy, with the vacuum along +z.", "each": [{"state": "the starting surface", "formula": "Zr₃₃F₁₃₂", "other_starts_relaxed_by_dft_lie_higher_by_eV": [0.06], "bonded_neighbours_Å": {"Zr161": "F164 1.88, F146 2.00, F165 2.04, F162 2.07, F141 2.07, F163 2.08"}, "bonds_that_tie_it_to_the_surface_Å": {"Zr161": [2.0, 2.04, 2.07, 2.07, 2.08]}, "bader_charges_e": {"Zr161": 2.88}, "gap_eV": {"r²SCAN+rVV10": 5.35, "HSE06-D3(BJ)": 6.89}, "band_edges_from_the_vacuum_eV": {"r²SCAN+rVV10": {"highest_filled": -10.2, "lowest_empty": -4.84}, "HSE06-D3(BJ)": {"highest_filled": -11.37, "lowest_empty": -4.48}}, "dipole_e_Å": 0.36, "positions_Å": "F141 9.02 8.54 17.37; F146 10.94 7.50 18.76; Zr161 9.47 8.69 19.39; F162 7.69 9.72 19.18; F163 10.50 10.39 18.79; F164 9.75 8.88 21.24; F165 8.31 7.00 19.41"}, {"state": "the surface with 1 Me₂amd on its Zr atom and 1 F fewer", "formula": "Zr₃₃C₄H₉N₂F₁₃₁", "other_starts_relaxed_by_dft_lie_higher_by_eV": [0.12, 0.34], "bonded_neighbours_Å": {"Zr161": "F162 1.90, F146 2.13, F164 2.18, F141 2.21, F163 2.28, N169 2.16, N165 2.16, C167 2.59"}, "bonds_that_tie_it_to_the_surface_Å": {"Zr161": [2.13, 2.18, 2.21, 2.28]}, "ligands'_bonds_to_metal_atoms_Å": ["Me₂amd: N165–Zr161 2.16, C167–Zr161 2.59, N169–Zr161 2.16"], "rise_from_its_starting_place_Å": 0.49, "bader_charges_e": {"Zr161": 2.75, "N165": -1.33, "N169": -1.33, "sum over the ligands": -0.42}, "gap_eV": {"r²SCAN+rVV10": 1.5, "HSE06-D3(BJ)": 2.44}, "dipole_e_Å": 0.73}, {"state": "the surface with 2 Me₂amd on its Zr atom and 2 F fewer", "formula": "Zr₃₃C₈H₁₈N₄F₁₃₀", "other_starts_relaxed_by_dft_lie_higher_by_eV": [0.22, 0.29, 0.46, 0.6, 0.64], "bonded_neighbours_Å": {"Zr160": "F161 1.92, F141 2.15, F163 2.16, N168 2.14, N164 2.18, N179 2.38, N183 2.38, C166 2.60, C181 2.69"}, "bonds_that_tie_it_to_the_surface_Å": {"Zr160": [2.15, 2.16]}, "ligands'_bonds_to_metal_atoms_Å": ["Me₂amd: N164–Zr160 2.18, C166–Zr160 2.60, N168–Zr160 2.14", "Me₂amd: N179–Zr21 2.83, N179–Zr160 2.38, C181–Zr160 2.69, N183–Zr21 2.28, N183–Zr160 2.38"], "rise_from_its_starting_place_Å": 1.34, "bader_charges_e": {"Zr160": 2.65, "N164": -1.34, "N168": -1.35, "N179": -1.32, "N183": -1.33, "sum over the ligands": -0.86}, "gap_eV": {"r²SCAN+rVV10": 2.04, "HSE06-D3(BJ)": 2.98}, "band_edges_from_the_vacuum_eV": {"r²SCAN+rVV10": {"highest_filled": -5.64, "lowest_empty": -3.61}, "HSE06-D3(BJ)": {"highest_filled": -6.23, "lowest_empty": -3.24}}, "dipole_e_Å": 1.42, "positions_Å": "Zr21 6.11 9.61 17.91; F141 8.02 9.33 18.66; Zr160 7.84 8.77 20.73; F161 6.98 8.34 22.39; F163 7.73 6.90 19.65; N164 9.44 10.14 21.29; C165 9.80 11.54 21.38; C166 10.34 9.16 21.35; C167 11.80 9.37 21.58; N168 9.78 7.96 21.16; C169 10.45 6.69 21.32; H170 9.45 12.09 20.51; H171 9.34 11.99 22.27; H172 10.88 11.68 21.44; H173 11.97 9.94 22.49; H174 12.22 9.94 20.75; H175 12.32 8.42 21.65; H176 9.77 5.90 20.99; H177 11.35 6.61 20.72; H178 10.69 6.51 22.37; N179 6.46 10.70 20.50; C180 6.44 12.02 21.12; C181 5.41 9.92 20.65; C182 4.22 10.22 21.48; N183 5.59 8.76 19.96; C184 4.66 7.65 20.20; H185 7.40 12.50 20.96; H186 5.67 12.64 20.66; H187 6.26 11.94 22.20; H188 4.01 11.28 21.47; H189 3.35 9.68 21.13; H190 4.44 9.92 22.52; H191 3.71 7.80 19.68; H192 5.10 6.72 19.85; H193 4.47 7.54 21.27"}, {"state": "H(Me₂amd)", "formula": "C₄H₁₀N₂", "other_starts_relaxed_by_dft_lie_higher_by_eV": [0.05], "bonded_neighbours_Å": {"H1": "N2 1.00"}, "bader_charges_e": {"H1": 0.39, "N6": -1.24}}, {"state": "HF", "formula": "HF", "bonded_neighbours_Å": {"H1": "F2 0.92"}, "bader_charges_e": {"H1": 0.72, "F2": -0.72}}, {"state": "the surface without its Zr atom and 4 F", "formula": "Zr₃₂F₁₂₈", "other_starts_relaxed_by_dft_lie_higher_by_eV": [0.28], "bonded_neighbours_Å": {"F141": "Zr21 1.88", "F160": "Zr23 1.87", "Zr21": "F141 1.88, F142 1.91, F114 2.12, F111 2.14, F127 2.17, F110 2.21, F128 2.25", "Zr30": "F147 1.87, F128 2.02, F117 2.04, F134 2.04, F139 2.05, F109 2.12", "Zr26": "F148 1.87, F118 2.07, F122 2.08, F120 2.08, F125 2.10, F126 2.15, F121 2.20", "Zr22": "8 F at 2.07 to 2.14"}, "gap_eV": {"r²SCAN+rVV10": 5.56, "HSE06-D3(BJ)": 7.06}, "dipole_e_Å": 0.02, "positions_Å": "Zr21 5.99 9.62 17.95; Zr22 8.85 8.41 15.14; Zr26 12.36 7.21 17.04; Zr30 7.30 5.73 17.91; F141 6.92 10.15 19.50; F160 11.33 11.30 18.92"}, {"state": "ZrF₂(Me₂amd)₂", "formula": "ZrC₈H₁₈N₄F₂", "other_starts_relaxed_by_dft_lie_higher_by_eV": [0.11], "bonded_neighbours_Å": {"Zr1": "F3 1.93, F2 1.93, N4 2.22, N23 2.22, N19 2.27, N8 2.27, C21 2.69, C6 2.69"}, "bader_charges_e": {"Zr1": 2.68, "F2": -0.72, "F3": -0.72, "N4": -1.34, "N8": -1.34, "N19": -1.34, "N23": -1.34}, "homo_lumo_gap_eV": {"r²SCAN+rVV10": 3.55, "HSE06-D3(BJ)": 4.5}, "positions_Å": "Zr1 10.64 7.95 7.97; F2 10.93 6.04 7.89; F3 10.61 8.35 6.08; N4 12.63 8.16 8.94; C5 13.72 7.38 9.47; C6 12.56 9.49 9.08; C7 13.64 10.28 9.75; N8 11.45 9.99 8.56; C9 11.15 11.40 8.56; H10 13.53 6.33 9.25; H11 14.68 7.65 9.03; H12 13.82 7.48 10.56; H13 14.60 10.09 9.28; H14 13.44 11.35 9.73; H15 13.73 9.96 10.79; H16 11.89 11.99 8.02; H17 10.19 11.55 8.06; H18 11.06 11.81 9.57; N19 9.50 7.87 9.93; C20 9.63 7.53 11.32; C21 8.41 8.39 9.41; C22 7.16 8.73 10.17; N23 8.53 8.60 8.09; C24 7.49 9.22 7.31; H25 9.53 8.40 11.98; H26 8.89 6.78 11.64; H27 10.61 7.10 11.49; H28 6.30 8.25 9.70; H29 7.22 8.42 11.21; H30 6.99 9.80 10.12; H31 7.22 10.22 7.68; H32 6.57 8.63 7.30; H33 7.83 9.32 6.29"}, {"state": "ZrF₄", "formula": "ZrF₄", "bonded_neighbours_Å": {"Zr1": "F5 1.90, F3 1.90, F2 1.90, F4 1.90"}, "bader_charges_e": {"Zr1": 2.75, "F5": -0.69}}]}, "run_times": ["r²SCAN+rVV10 relaxation in our DFT code, with the learned potential PET-MAD choosing the steps, 15 runs (160 to 193 atoms): 61 to 1,087 s each on 16 vCPUs (AMD EPYC, AMD EPYC 9755, Intel Xeon).", "r²SCAN+rVV10 single point in our DFT code, with a search for lower electronic states, 15 runs (160 to 193 atoms): 142 to 469 s each on 16 vCPUs (AMD EPYC, AMD EPYC 9755, Intel Xeon).", "search for low forms with the learned potential PET-MAD and D3(BJ), 7 runs (160 to 193 atoms): 2,609 to 9,001 s each on 16 vCPUs (AMD EPYC, Intel Xeon).", "search for low forms with the learned potential PET-MAD and D3(BJ) (165 atoms): 3,458 s on 32 vCPUs (AMD EPYC).", "rev-vdW-DF2 single point in our DFT code, with a search for lower electronic states, 5 runs (160 to 193 atoms): 96 to 431 s each on 16 vCPUs (AMD EPYC, AMD EPYC 9755, Intel Xeon).", "RPBE single point in our DFT code, with a search for lower electronic states, 5 runs (160 to 193 atoms): 67 to 162 s each on 16 vCPUs (AMD EPYC, AMD EPYC 9755).", "HSE06-D3(BJ) single point in our DFT code, with a search for lower electronic states, 2 runs (165 to 193 atoms): 23 to 36 s each on one H100.", "ωB97M-V single point in our DFT code, with a search for lower electronic states, 2 runs (165 to 193 atoms): 70 to 79 s each on one H100.", "HSE06-D3(BJ) single point in our DFT code, with a search for lower electronic states (179 atoms): 780 s on 16 vCPUs (AMD EPYC).", "a run of our DFT code that needed more memory (179 atoms): 1,882 s on 16 vCPUs (Intel Xeon).", "ωB97M-V single point in our DFT code, with a search for lower electronic states (179 atoms): 1,635 s on 32 vCPUs (Intel Xeon).", "search for a molecule's low forms with the learned potential OrbMol-v2, 4 runs (2 to 33 atoms): 13 to 215 s each on 8 vCPUs (AMD EPYC, Intel Xeon).", "r²SCAN+rVV10 relaxation of a molecule in our DFT code, with the learned potential OrbMol-v2 choosing the steps, 6 runs (2 to 33 atoms): 12 to 271 s each on 16 vCPUs (AMD EPYC, Intel Xeon).", "r²SCAN+rVV10 single point of a molecule in our DFT code, with a search for lower electronic states, 4 runs (2 to 16 atoms): 32 to 47 s each on 8 vCPUs (AMD EPYC).", "rev-vdW-DF2 single point of a molecule in our DFT code, with a search for lower electronic states, 3 runs (2 to 16 atoms): 18 to 47 s each on 8 vCPUs (AMD EPYC).", "RPBE single point of a molecule in our DFT code, with a search for lower electronic states, 3 runs (2 to 16 atoms): 9 to 29 s each on 8 vCPUs (AMD EPYC).", "HSE06-D3(BJ) single point of a molecule in our DFT code, with a search for lower electronic states, 2 runs (16 to 33 atoms): 27 to 149 s each on 16 vCPUs (AMD EPYC, Intel Xeon).", "ωB97M-V single point of a molecule in our DFT code, with a search for lower electronic states, 2 runs (16 to 33 atoms): 129 to 579 s each on 16 vCPUs (AMD EPYC, Intel Xeon).", "HSE06-D3(BJ) single point of a molecule in our DFT code, with a search for lower electronic states (2 atoms): 19 s on 8 vCPUs (AMD EPYC).", "ωB97M-V single point of a molecule in our DFT code, with a search for lower electronic states (2 atoms): 66 s on 8 vCPUs (AMD EPYC).", "HSE06-D3(BJ) single point in our DFT code, with a search for lower electronic states, 2 runs (160 atoms): 21 to 22 s each on one H200.", "ωB97M-V single point in our DFT code, with a search for lower electronic states, 2 runs (160 atoms): 59 to 61 s each on one H200.", "r²SCAN+rVV10 single point of a molecule in our DFT code, with a search for lower electronic states, 2 runs (33 atoms): 71 to 112 s each on 16 vCPUs (AMD EPYC, Intel Xeon).", "rev-vdW-DF2 single point of a molecule in our DFT code, with a search for lower electronic states (33 atoms): 33 s on 16 vCPUs (AMD EPYC).", "RPBE single point of a molecule in our DFT code, with a search for lower electronic states (33 atoms): 38 s on 16 vCPUs (Intel Xeon).", "HSE06-D3(BJ) single point of a molecule in our DFT code, with a search for lower electronic states (5 atoms): 12 s on one H200.", "ωB97M-V single point of a molecule in our DFT code, with a search for lower electronic states (5 atoms): 14 s on one H200.", "r²SCAN+rVV10 single point of the bulk crystal in our DFT code, with a search for lower electronic states (30 atoms): 18 s on 16 vCPUs (AMD EPYC).", "rev-vdW-DF2 single point of the bulk crystal in our DFT code, with a search for lower electronic states (30 atoms): 11 s on 16 vCPUs (AMD EPYC).", "RPBE single point of the bulk crystal in our DFT code, with a search for lower electronic states (30 atoms): 10 s on 16 vCPUs (AMD EPYC).", "HSE06-D3(BJ) single point of the bulk crystal in our DFT code, with a search for lower electronic states (30 atoms): 23 s on one H200.", "ωB97M-V single point of the bulk crystal in our DFT code, with a search for lower electronic states (30 atoms): 36 s on one H200."]}